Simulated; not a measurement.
{"formula": "La2RhAgZn4", "space_group": "Amm2", "property": "Bader charges", "method": {"name": "r²SCAN, with Bader's analysis of the density", "program": "our DFT code", "known_error": "In our tests on over 100 crystals, our DFT code's and VASP's mean charges of an element differed by 0.01 e in the median, and by about 0.3 e at most, in perchlorates, where our DFT code's match a calculation with all the electrons."}, "notes": ["Sites are numbered by element in the order of the structure's list, and are given only where an element's atoms differ by 0.05 e or more.", "A Bader charge is not an oxidation state: in a salt it's usually smaller, and in an alloy it also counts how the atoms share the space.", "Our own script averages the atoms' charges, and gives any maximum of the density on a bond between two like atoms of a non-metal or metalloid to those atoms.", "Electrons between the atoms, as in an electride, count as an atom's unless the density has a maximum there."], "values": {"mean_charges_e": {"La": 1.38, "Rh": -1.11, "Ag": -0.79, "Zn": -0.21}, "charges_of_unlike_sites_e": {"Zn1": -0.18, "Zn2": -0.25}, "mean_basin_volumes_Å3": {"La": 22.3, "Rh": 22.2, "Ag": 21.6, "Zn": 18.0}}, "structure": {"cell": {"a": 7.185, "b": 4.481, "c": 9.965}, "sites": [["La", "2a", 0, 0, 0], ["La", "2b", 0.5, 0, 0.145], ["Rh", "2a", 0, 0, 0.2678], ["Ag", "2b", 0.5, 0, 0.8536], ["Zn", "4c", 0.1839, 0, 0.7066], ["Zn", "4c", 0.3033, 0, 0.4263]], "relaxed_in": "r²SCAN", "starting_structure": "a calculated one from the Open Quantum Materials Database"}, "ground_state": {"method": "r²SCAN", "program": "our DFT code", "energy_above_hull_meV_per_atom": 46, "magnetic_order": "none"}, "run_times": {"this_property": ["Our DFT code, r²SCAN single point with Bader charges (8 atoms, 576 k-points): 60 s on 4 vCPUs (AMD EPYC)."]}}